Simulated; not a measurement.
{"formula": "La4MnOSe6", "space_group": "P6_3mc", "property": "vacancy", "of": {"defect": "La vacancy", "site": ["La", "2b", "1/3", "2/3", 0], "charge": 0}, "method": {"name": "r²SCAN supercell, relaxed in a fixed cell", "program": "dft", "known_error": "In 25 pure metals the vacancy's energy was 0.3 eV from the measured one on average and up to 1.1 eV off, and five vacancies other than O's in compounds with a gap were 0.2 to 1.1 eV too low; no alloy or metallic compound was checked, and of magnetic compounds only two oxides, whose O vacancies were 0.3 and 0.9 eV too high."}, "notes": ["It is in an antiferromagnetic supercell of 72 atoms that repeats every 12.1 Å.", "In the compound the chemical potential of La is at most its element's, and wherever it is lower, the vacancy costs less by as much.", "Only the neutral defect was calculated, though in a crystal with a gap a charged one may cost less.", "An element's sites are numbered in the order in which the structure lists them.", "The remaining notes are on the crystal's structure and ground state.", "r²SCAN can choose the wrong magnetic order, or give one to a crystal that really has none."], "caution": "Some of these results are doubtful; see the notes after them.", "values": {"formation_energy_with_its_atom_put_in_its_element_eV": 7.53, "the_same_with_no_atom_moved_eV": 9.03, "element_as": "double hcp La (space group P6_3/mmc)", "change_of_net_moment_muB": null}, "structure": {"cell": {"a": 9.814, "c": 7.114}, "sites": [["La", "2b", "1/3", "2/3", 0], ["La", "6c", 0.1999, 0.8001, 0.4524], ["Mn", "2a", 0, 0, 0.2789], ["O", "2b", "1/3", "2/3", 0.3362], ["Se", "6c", 0.1247, 0.8753, 0.0552], ["Se", "6c", 0.47, 0.53, 0.7373]], "relaxed_in": "r²SCAN", "starting_structure": "a measured one from the Crystallography Open Database"}, "ground_state": {"method": "r²SCAN", "program": "dft", "energy_above_hull_meV_per_atom": 5, "magnetic_order": "antiferromagnetic"}, "notes_on_the_results": {"notes": ["Of the sites that DFT relaxed, the cheapest is La1.", "Relaxing moves the nearest atom, O, by 0.31 Å outwards. The distances that shorten by 0.4 Å or more, to under 3.6 Å, are 1 La–Se from 3.74 to 3.22 Å and 1 Se–Se from 4.02 to 2.38 Å. Further out, 2 Se move by 0.8 to 0.9 Å.", "It has a net moment of 0.16 μB. This cell's electrons don't divide between the spins in whole numbers, as a lone defect's would, so its moment is unsure. The crystal's gap in r²SCAN is 1.94 eV, and the vacancy leaves 1.0 empty states about 0.1 eV above the valence band. Further empty levels lie down to about 0.3 eV under the conduction band.", "Many real oxides, nitrides and halides trap a hole on one or two anions beside a cation's vacancy, and a functional without exact exchange tends to spread it. So such a vacancy's empty levels may lie much deeper in the gap, and nothing here shows that it is a shallow acceptor.", "A learned potential (PET-OMat) gave DFT its first guesses. It also pushed the atoms around this vacancy to look for other minima, and the lowest that it reached in that way led DFT to the form that counts. Such a search can miss a still lower one. 11 further starting structures for DFT had a new bond between two of the vacancy's anions, or one anion moved into the empty site. Those gave no clearly lower form. Also relaxed: La1 from a starting structure with an anion in the empty site, 0.01 eV higher (its largest move is Se's 1.76 Å and its shortest new contact is Se–Se at 2.36 Å); La1 from its first guess, 0.17 eV higher (its largest move is O's 0.30 Å and its shortest new contact is La–Se at 3.33 Å); La2 from a starting structure with bonded anions, 0.21 eV higher (its largest move is Se's 0.89 Å and its shortest new contact is Se–Se at 2.41 Å); La2 from its first guess, 0.23 eV higher; La2 from a starting structure with an anion in the empty site, 0.23 eV higher; La2 from a starting structure with bonded anions, 0.30 eV higher; La2 from a starting structure with an anion in the empty site, 1.15 eV higher.", "The remaining notes are on the crystal's structure and ground state.", "Without a U, the gap in r²SCAN of a compound with moments on an open d shell can be several times too narrow."]}, "run_times": {"this_property": ["The learned potential PET-OMat, relaxations of a supercell with a vacancy (71 atoms, 2 defect positions): 60 s on 16 vCPUs (AMD EPYC).", "r²SCAN relaxation in a fixed cell, 16 runs (4 k-points, spin-polarised): from 52 s (71 atoms, 5 steps) to 6.3 min (71 atoms, 27 steps) on 16 vCPUs (AMD EPYC), summing to 51 min.", "r²SCAN single point, 18 runs (spin-polarised): from 32 s (71 atoms, 4 k-points) to 4.9 min (71 atoms, 3×3×3 k-mesh) on 16 vCPUs (AMD EPYC), summing to 22 min.", "r²SCAN single point (24 atoms, 12 k-points, spin-polarised): 24 s on 4 vCPUs (AMD EPYC).", "Together these used 20 vCPU-hours.", "Its runs, timed or not, include those on the perfect crystal, but not any shared ones behind its element's energy."]}}